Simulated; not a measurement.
{"formula": "Ba2MgIn2As4", "space_group": "C2/m", "property": "refractive index and optical absorption", "method": {"name": "r²SCAN+rVV10 by independent particles, moved to HSE06's gap, without excitons, local fields, phonons or spin–orbit coupling", "program": "dft", "known_error": "In our tests on 54 crystals with direct gaps over 1.2 eV, it missed the refractive index measured below the gap by 3% on average, while Abbe numbers were about a quarter too high, and absorption near the edge was often only half the measured."}, "notes": ["Coordinates of k are in the reciprocal axes of the conventional cell."], "caution": "Some of these results are doubtful; see the notes after them.", "structure": {"cell": {"a": 16.433, "b": 4.176, "c": 7.582, "beta": 107.84}, "sites": [["Ba", "4i", 0.1195, 0, 0.5448], ["Mg", "2a", 0, 0, 0], ["In", "4i", 0.335, 0, 0.0027], ["As", "4i", 0.2204, 0, 0.2183], ["As", "4i", 0.4867, 0, 0.2379]], "relaxed_in": "r²SCAN+rVV10", "starting_structure": "a calculated one from the Alexandria database"}, "values": {"refractive_index_at_long_wavelengths": 3.3, "electronic_permittivity": 10.9, "refractive_index_at_589_nm": 3.77, "refractive_index_at_589_nm_by_polarisation": {"at 10° from c": 3.52, "along b": 3.72, "at 28° from a": 4.05}, "birefringence_at_long_wavelengths": 0.167, "birefringence_at_589_nm": 0.53, "abbe_number": null, "onset_of_direct_absorption_at_1_per_μm_eV": 1.42, "onset_above_band_gap_eV": 0.79, "onset_of_direct_absorption_at_10_per_μm_eV": 2.06, "direct_absorption_at_589_nm_per_μm": 10, "efficiency_of_an_ideal_solar_cell_0.5_μm_thick_by_direct_absorption_percent": 10.2}, "ground_state": {"method": "r²SCAN+rVV10", "program": "dft", "energy_above_hull_meV_per_atom": 62, "magnetic_order": "none"}, "notes_on_the_results": {"notes": ["Every transition is moved up by 0.30 eV, which makes the least direct gap 1.17 eV, as in HSE06. The band gap in HSE06 is 0.62 eV, and without phonons nothing is absorbed between the two.", "The transition across r²SCAN+rVV10's least direct gap, at the zone-boundary point k = (1, 0, −0.5), is forbidden or nearly so: its Kane energy 2|p|²/m is under 0.01 eV. The first transition at that point whose mean Kane energy is 1 eV or more lies 0.81 eV higher.", "Some polarisation reaches 1 per μm at 1.37 eV, and at 1.49 eV all of them do, a spread of 0.12 eV. The first polarisation lies along b and the last at 37° from a, 90° apart.", "Up to 8 eV, the mean ε₂, smoothed by 0.1 eV, has a peak of 17 at 3.7 eV.", "Light of 589 nm lies above the direct gap, so the index there is the real part of a complex one, which we haven't tested and which can change fast with the wavelength. The mean index rises by 0.3731 from 656 to 486 nm, for an Abbe number of 7.4, which doesn't count, since the crystal absorbs at or near those wavelengths.", "Sunlight (AM1.5G) offers 61.4 mA/cm² above the band gap of 0.62 eV, of which a film 500 nm thick on a mirror, with no reflection at its front, absorbs 32.7 by direct transitions. With only the radiative loss of a perfect absorber with that gap, a film's efficiency would be 10.2%. With so indirect a gap a real film also absorbs with a phonon's help, as silicon does, and could be far more efficient.", "The onsets share the error of HSE06's gap. In our tests on 27 semiconductors to which it gave under 1 eV, HSE06 missed the measured gap by 0.2 eV on average.", "The remaining notes are on the crystal's structure and ground state.", "In r²SCAN+rVV10, a gap as narrow as this crystal's is often half the real one, or less."]}, "run_times": {"this_property": ["HSE06 single point with band energies (9 atoms, 80 k-points, bands at 3 k-points): 29 s on 16 vCPUs (AMD EPYC).", "r²SCAN+rVV10 single point with independent-particle optics (9 atoms, 160 k-points, 80-point k-mesh for the optics, 113 bands, k·p interpolation between the k-points): 97 s on 4 vCPUs (AMD EPYC).", "r²SCAN+rVV10 single point with independent-particle optics (9 atoms, 160 k-points, 1 k-point for the optics, 25 empty bands): 43 s on 4 vCPUs (AMD EPYC).", "Together these used 17 vCPU-minutes."]}}